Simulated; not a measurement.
{"formula": "Hf3Pt3Sb4", "space_group": "I-43d", "property": "relaxed structure and formation energy", "method": {"name": "r²SCAN", "program": "our DFT code", "known_error": "On compounds other than oxides and halides in our tests, it missed measured formation enthalpies by 0.06 eV per atom and volumes by 1.6% on average. Its competing phases and elements may have used any of our builds. Put on one zero, their energies agreed within 0.13 meV per atom in nine of ten, but about one magnetic run in fifty ended in another state."}, "notes": ["A learned potential took the relaxation's first steps, and DFT finished it. No distortion of lower symmetry was looked for, except any that an order of spins or orbitals brings, so the crystal may be unstable against one.", "The values with spin–orbit coupling rest on a further run, with no atom moved. All the others leave it out. In our tests on six compounds, our DFT code and VASP differed by 0.01 eV per atom on average in the coupling's effect on the formation energy.", "The hull is built from a list of measured and predicted phases of these elements, in the same method. Most of those were relaxed by a learned potential and then loosely by DFT, which in a few left the potential's cell as it was.", "In our tests the cohesive energies of 22 transition metals missed by 0.4 eV per atom on average, and a compound carries its elements' errors in proportion.", "The formation energy is relative to hcp Hf, fcc Pt and rhombohedral Sb.", "Our list of phases has no other structure of this formula, so none was compared."], "caution": "Some of these results are doubtful; see the notes after them.", "values": {"formation_energy_eV_per_atom": -0.792, "energy_above_hull_meV_per_atom": 100, "cohesive_energy_eV_per_atom": 5.42, "band_gap_eV": 0.98, "gap_is_direct": false, "least_direct_gap_eV": 1.27, "density_g_per_cm3": 12.85, "volume_Å3_per_atom": 20.78, "magnetic_order": "none", "formation_energy_with_spin_orbit_eV_per_atom": -0.781, "band_gap_with_spin_orbit_eV": 0.9, "least_direct_gap_with_spin_orbit_eV": 1.13, "dimensions_of_bonding": 3, "is_polar": false, "nearest_neighbours_Å": {"Pt–Sb": 2.67, "Hf–Pt": 2.88}, "neighbours": {"Hf": "4 Pt at 2.88 Å and 8 Sb (4 at 3.17 and 4 at 3.34 Å)", "Pt": "4 Sb at 2.67 Å and 4 Hf at 2.88 Å", "Sb": "3 Pt at 2.67 Å and 6 Hf (3 at 3.17 and 3 at 3.34 Å)"}, "shortest_distances_of_other_pairs_Å": {"Sb–Sb": 3.44}, "lowest_mixture_of_other_formulas": [{"formula": "Hf3Pt4Sb4", "space_group": "I-42m", "share_of_atoms": 0.825, "formation_energy_eV_per_atom": -0.962, "structure_is_from": "OQMD"}, {"formula": "HfSb", "space_group": "Cmcm", "share_of_atoms": 0.087, "formation_energy_eV_per_atom": -0.624, "structure_is_from": "the Materials Project"}, {"formula": "Hf5Sb9", "space_group": "P4/n", "share_of_atoms": 0.087, "formation_energy_eV_per_atom": -0.498, "structure_is_from": "the Materials Project"}], "energy_above_that_mixture_meV_per_atom": 100}, "structure": {"cell": {"a": 9.402}, "sites": [["Hf", "12a", 0.375, 0, 0.25], ["Pt", "12b", 0.875, 0, 0.25], ["Sb", "16c", 0.0915, 0.0915, 0.0915]], "relaxed_in": "r²SCAN", "before_relaxation": {"source": "a calculated one from the Open Quantum Materials Database", "space_group": "I-43d", "cell": {"a": 9.416}, "sites": [["Hf", "12a", 0.375, 0, 0.25], ["Pt", "12b", 0.875, 0, 0.25], ["Sb", "16c", 0.0942, 0.0942, 0.0942]]}}, "notes_on_the_results": {"notes": ["No moments survive from a start with parallel spins.", "The band gap is indirect, from a point near k = (0.45, 0.45, 0) to Γ. The least direct gap lies at a point near k = (0.38, 0, 0). Here k is in the reciprocal axes of the conventional cell.", "Without spin–orbit coupling, a narrow gap in r²SCAN of a compound of Sb, Te, Hg or Tl can be too wide as well as too narrow."]}, "run_times": {"relaxation_and_ground_state": ["The learned potential PET-MAD, first guess at the structure, which DFT may not use (20 atoms): 12 s on 4 vCPUs (AMD EPYC).", "Our DFT code, r²SCAN single point, 3 runs (20 atoms): from 15 s (3×3×3 k-mesh) to 34 s (5×5×5 k-mesh) on 4 vCPUs (Intel Xeon), summing to 77 s.", "Our DFT code, r²SCAN relaxation (20 atoms, 3×3×3 k-mesh, 4 steps): 24 s on 4 vCPUs (Intel Xeon).", "Our DFT code, r²SCAN single point with band energies, 2 runs (20 atoms, 4×4×4 k-mesh): 33 s (bands at 33 k-points) and 42 s (bands at 35 k-points) on 16 vCPUs (Intel Xeon).", "Our DFT code, r²SCAN single point with band energies (20 atoms, 4×4×4 k-mesh, bands at 9 k-points): 44 s on 4 vCPUs (Intel Xeon).", "Our DFT code, r²SCAN+SOC single point with band energies (20 atoms, 3×3×3 k-mesh, bands at 10 k-points): 55 s on 16 vCPUs (Intel Xeon).", "Together these used 45 vCPU-minutes."]}}